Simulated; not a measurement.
{"material": "amorphous Si₈₇Al₁₃ oxynitride with 22% N", "family": "silicate glasses and oxynitrides", "design": {"base": "Si", "second": "Al", "second_percent": 13, "third": null, "third_percent": 0, "fourth": null, "fourth_percent": 0, "nitrogen": 22}, "nominal_atomic_percent": {"Al": 4.74, "N": 13.98, "O": 49.57, "Si": 31.71}, "method": "The learned potential PET-MAD-S 1.6 cooled 6 melts of about 100 atoms (starting temperature 3700 to 4500 K) at 81 to 99 K/ps, with its pressure corrected to DFT's, to 45% of their starting temperature, and then to 300 K in a few ps. r²SCAN+rVV10 then relaxed each glass's atoms and volume at 0 K. Springs kept the hot anions from pairing. So fast a quench leaves more disorder than a real glass has, and the composition may really crystallise or unmix. VASP then calculated the cells in r²SCAN+rVV10 at one k-point, without spin. A cell counts as relaxed if no force is over 0.15 eV/Å. A learned potential proposes how the ions follow a strain or a field, and directions in which it slides are pinned. That can leave one cell's modulus a fifth too high. The moduli are Voigt's averages, an upper bound. Neighbours are counted within 1.32 times the cation's usual distance to its three nearest anions, and their means are over the cations. The mean bond length averages each kind of bond's median. The formation energy is from the elements' crystals and molecules, whose runs had their own cutoff and k-meshes, with no correction. The electrons' responses are plain r²SCAN's. The spectrum is of independent electrons on a finer mesh, with the empty bands raised by HSE06's shift. Tauc's line is fitted where α is 30,000 to 200,000 per cm, and no gap is given where it ends well below the cells' lowest transitions. The index is at 633 nm, from ε∞ in a finite field, with that spectrum's dispersion.", "check_against_measurements": {"summary": "Against measurements on dense films and bulk glasses of oxides and oxynitrides, this method's mean error, and its root-mean-square error in a change, were: density 1% low and 5% (45 cases); Young's modulus 18% low and 21% (29 cases); index 1% high and 3% (34 cases); dielectric constant κ 3% low and 37% (76 cases); Tauc gap 13% low and 23% (31 cases, and 1 with no value). Over amorphous materials of all sorts, they were 1% high and 2% for 50 bond lengths, and 1% high and 13% for 53 coordination numbers. No formation energy or thermal conductivity was compared.", "properties": {"density": {"bar": "met", "least_change_taken_as_resolved": "12%"}, "Young's modulus": {"bar": "missed, with an error in a change of 21% (23% among films), against a bar of 11% and 64% for predicting no change", "least_change_taken_as_resolved": "26%"}, "refractive index": {"bar": "missed, with an error in a change of 4.1% among films, against a bar of 3.5% and 19% for predicting no change", "least_change_taken_as_resolved": "7%"}, "dielectric constant κ": {"bar": "missed, with an error in a change of 37% (45% among films), against a bar of 15% and 90% for predicting no change", "least_change_taken_as_resolved": "45%"}, "Tauc gap": {"bar": "missed, with an error in a change of 23%, against a bar of 9% and 39% for predicting no change", "least_change_taken_as_resolved": "26%"}, "mean bond length": {"bar": "missed, with an error in a change of 2.7% among films, against a bar of 2% and 22% for predicting no change", "least_change_taken_as_resolved": "4%"}, "mean coordination number": {"bar": "missed, with an error in a change of 13% (15% among films), against a bar of 10% and 69% for predicting no change", "least_change_taken_as_resolved": "17%"}}}, "density_g_per_cm3": {"mean": 2.518, "standard_error": 0.04, "cells": 6}, "youngs_modulus_gpa": {"mean": 104.314, "standard_error": 7.648, "cells": 6}, "refractive_index": {"mean": 1.625, "standard_error": 0.008, "cells": 4}, "static_dielectric_constant": {"mean": 5.341, "standard_error": 0.017, "cells": 4}, "tauc_gap_ev": {"mean": 5.637, "standard_error": 0.47, "cells": 4}, "mean_coordination": {"mean": 3.991, "standard_error": 0.018, "cells": 6}, "mean_bond_length_angstrom": {"mean": 1.67, "standard_error": 0.002, "cells": 6}, "formation_energy_ev_per_atom": {"mean": -2.474, "standard_error": 0.01, "cells": 6}, "reuss_lower_bound_on_youngs_modulus_gpa": 93.332, "neighbours": {"Al": {"N": {"number": 1.357, "median_distance_angstrom": 1.869}, "O": {"number": 2.607, "median_distance_angstrom": 1.744}}, "N": {"Al": {"number": 0.452, "median_distance_angstrom": 1.869}, "Si": {"number": 2.524, "median_distance_angstrom": 1.722}}, "O": {"Al": {"number": 0.247, "median_distance_angstrom": 1.744}, "Si": {"number": 1.848, "median_distance_angstrom": 1.626}}, "Si": {"N": {"number": 1.116, "median_distance_angstrom": 1.722}, "O": {"number": 2.879, "median_distance_angstrom": 1.626}}}, "spectrum": {"note": "Near and below the gap it includes the defect states that so fast a quench leaves.", "photon_energy_ev": [4.6, 5.1, 5.6, 6.1, 6.6, 7.1, 7.6, 8.1, 8.6], "epsilon_2": [0.003, 0.009, 0.023, 0.065, 0.161, 0.291, 0.458, 0.696, 1.051]}, "notes_on_the_results": {"remarks": ["HSE06's highest filled and lowest empty levels at Γ, which may be a defect's, lie 5.23, 4.49, 4.49, 5.34 eV apart in the cells. It puts the six levels on each side of the gap 1.01 eV further apart, on average, than r²SCAN does.", "Tauc's line is fitted to the cells' mean r²SCAN spectrum of independent electrons, raised by that much, where α is 30,000 to 200,000 cm⁻¹. α first reaches 10,000 cm⁻¹ at 6.10 eV and 100,000 cm⁻¹ at 7.70 eV.", "The cells' own indices are 1.635, 1.603, 1.641, 1.621, and those cells' mean density is 2.574 g/cm³."]}, "run_times": ["melt and quench on the learned potential PET-MAD-S 1.6 (with VASP's single points, to correct its pressure), 6 runs (96 to 104 atoms): 5,469 to 7,789 s each on 4 vCPUs (AMD EPYC).", "r²SCAN+rVV10 relaxation in VASP, 6 runs (96 to 104 atoms): 220 to 524 s each on 16 vCPUs (AMD EPYC, Intel Xeon).", "r²SCAN response to a field in VASP, 4 runs (96 to 104 atoms): 1,194 to 2,447 s each on 16 vCPUs (AMD EPYC, Intel Xeon).", "r²SCAN+rVV10 force constants in VASP, 4 runs (96 to 104 atoms): 389 to 604 s each on 16 vCPUs (AMD EPYC, Intel Xeon).", "r²SCAN+rVV10 elastic constants in VASP, 6 runs (96 to 104 atoms): 537 to 1,073 s each on 16 vCPUs (AMD EPYC, Intel Xeon).", "HSE06 levels in VASP, 4 runs (96 to 104 atoms): 106 to 133 s each on 16 vCPUs (AMD EPYC).", "r²SCAN optical spectrum in VASP, 4 runs (96 to 104 atoms): 468 to 607 s each on 16 vCPUs (AMD EPYC, Intel Xeon).", "r²SCAN response to a field in VASP (again, by damped steps, as the Born charges had missed their sum rule), 2 runs (96 to 104 atoms): 1,887 to 3,807 s each on 16 vCPUs (AMD EPYC)."]}